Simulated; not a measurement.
{"formula": "ZrB12", "space_group": "Fm-3m", "property": "the elastic constants, and the bulk, shear and Young's moduli, in a hybrid", "method": {"name": "small strains in a hybrid, starting from the crystal as relaxed in r²SCANh", "program": "dft", "run_in": "r²SCANh", "as_run": ["The DFT code strained the relaxed crystal in r²SCANh. Its stresses are corrected for a coarse k-mesh by runs of r²SCAN. r²SCAN has next to no gap there, so a second coarse mesh checks that correction. With unscreened exchange a metal's shear constants may be further off."], "in_general": "The crystal is strained slightly along each independent direction, in the hybrid that relaxed it and its own magnetic order. Each cell's atoms are relaxed on a coarse k-mesh, and r²SCAN's change of stress on a fine one corrects for that, except in a magnetic or correlated insulator, or where a strain nearly closes r²SCAN's gap. The moduli are Hill's means at 0 K. The DFT code relaxes the crystal and each strained cell's atoms, and gives the stresses. Our own scripts combine them and fit the constants.", "caveats": ["Those differ slightly, which adds to the error of any difference between the runs, and can by itself fail a check."]}, "caution": "Some of these results are doubtful; see the notes after them.", "values": {"bulk_modulus_in_GPa": 243, "shear_modulus_in_GPa": 216, "Young's_modulus_in_GPa": 501}, "structure": {"cell": {"a": 7.382}, "sites": [["Zr", "4a", 0, 0, 0], ["B", "48i", 0.5, 0.1697, 0.1697]], "relaxed_in": "r²SCANh", "starting_structure": "a measured one from the Crystallography Open Database"}, "notes_on_the_results": {"notes": ["The DFT code strained the relaxed crystal in r²SCANh. Its stresses are corrected for a coarse k-mesh by runs of r²SCAN. r²SCAN has next to no gap there, so a second coarse mesh checks that correction. With unscreened exchange a metal's shear constants may be further off.", "Elastic constants in GPa (atoms relaxed under strains of about 2%): C₁₁ = 448, C₁₂ = 141, C₄₄ = 272.", "A polycrystal, by Hill's mean: bulk modulus 243 GPa, shear modulus 216 GPa, Young's modulus 501 GPa, Poisson's ratio 0.16.", "With 216 k-points on the coarse mesh in place of 125, the bulk and shear moduli are 243 and 220 GPa, and single strains' stiffnesses move by up to 5%.", "Held at r²SCANh's lattice and not its own, and with its atoms relaxed, r²SCAN gives a bulk modulus of 243 GPa and a shear modulus of 218 GPa."], "on_the_method": {"caveats": ["With 216 k-points on the coarse mesh in place of 125, the bulk and shear moduli are 243 and 220 GPa, and single strains' stiffnesses move by up to 5%."]}}, "run_times": {"this_calculation": ["r²SCAN relaxation in a fixed cell for the elastic constants, 3 runs (13 atoms, 11×11×11 k-mesh): from 8 s (3 steps) to 30 s (5 steps) on 16 vCPUs (AMD EPYC), summing to 50 s.", "r²SCANh relaxation in a fixed cell for the elastic constants, 2 runs (13 atoms, 5×5×5 k-mesh): 54 s (4 steps) and 1.8 min (3 steps) on 16 vCPUs (AMD EPYC).", "r²SCAN single point for the elastic constants, 4 runs (13 atoms): from 4 s to 5 s (both of those: 6×6×6 k-mesh) on 4 vCPUs (AMD EPYC), summing to 19 s.", "r²SCAN single point for the elastic constants, 2 runs (13 atoms, 11×11×11 k-mesh): 4 s each on 16 vCPUs (AMD EPYC).", "r²SCANh single point for the elastic constants, 2 runs (13 atoms, 6×6×6 k-mesh): 21 to 27 s each on 16 vCPUs (AMD EPYC).", "Together these used 72 vCPU-minutes."]}}